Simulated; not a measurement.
{"formula": "RbH", "space_group": "Fm-3m", "property": "lattice thermal conductivity", "of": {"temperature_K": 600}, "method": {"name": "the phonons' Boltzmann equation with three-phonon, four-phonon and isotope scattering, and wave-like tunnelling between branches, on forces from r²SCAN+rVV10", "program": "The DFT code, phono3py 4.13 and FourPhonon 1.3, with our own scripts for the force constants", "known_error": "In our tests near 300 K, some in PBEsol, crystals that were too anharmonic for this method or had imaginary modes came out at 0.3 to 4 times the measured value."}, "notes": ["Wavevectors q are in the reciprocal axes of the conventional cell.", "The remaining notes are on the crystal's structure and ground state.", "The gap in r²SCAN+rVV10 is typically 20 to 30% too narrow, by our tests."], "caution": "Some of these results are doubtful; see the notes after them.", "structure": {"cell": {"a": 5.948}, "sites": [["Rb", "4a", 0, 0, 0], ["H", "4b", 0.5, 0.5, 0.5]], "relaxed_in": "r²SCAN+rVV10", "starting_structure": "a measured one, of the deuterated compound, from the Crystallography Open Database"}, "values": {"conductivity_W_per_m_K": null}, "ground_state": {"method": "r²SCAN+rVV10", "program": "dft", "energy_above_hull_meV_per_atom": 0, "magnetic_order": "none"}, "notes_on_the_results": {"notes": ["The conductivity isn't settled, since in displacements as large as thermal motion's at 600 K the cubic forces are 39.1% of the harmonic ones, and we trust force constants of the lattice at rest only up to 30%. The fitted force constants give no imaginary phonon.", "Its phonons' widths are on average 24.6% of their frequencies, counting none as over 100%, where we trust this perturbation theory only up to 8%. Without four-phonon scattering, whose calculated rates are unsure once they are so high, the mean width would be 16.1%. The solution itself came to 1.60 W/(m K), as a mean over directions. That and the figures below may be far off, and count as no values. In our tests, crystals that were too anharmonic mostly came out at 0.4 to 0.9 times their measured conductivities, but CuI at 4 times. The force constants were fitted to the forces in 72 randomly displaced supercells, with Born charges found by perturbation theory with r²SCAN.", "The heat capacity is 1.46 MJ/(m³ K). In displacements as large as classical thermal motion's, the cubic forces are 39% of the harmonic ones. The strongest bonds set that figure, which says little of a loosely held atom. Over all the modes, most of which carry little heat, the phonons' widths are on average 24.6% of their frequencies, and would be 16.1% without four-phonon scattering. Four-phonon collisions make 42% of the scattering of those that carry the heat.", "Half of the heat is carried by phonons below 49 cm⁻¹, and nine tenths below 78, in a spectrum that reaches 765 and whose widest gap runs from 93 to 469. Half is carried by free paths of over 7.2 nm, in modes that hold 5.4% of the heat capacity. Half is carried by phonons that are faster than 1.5 km/s, and half by those that live longer than 4.6 ps. These medians follow whichever modes still carry the heat, so more scattering can raise them.", "By frequency, in steps of 10 cm⁻¹ from zero, the shares of the heat are 4, 11, 8, 12, 16, 17, 15, 8 and 4%, with 5% above 90. By branch, counted from the lowest at each wavevector, they are 31, 36, 28, 0, 1 and 4%.", "These are the 8 modes with the largest shares of the heat on this mesh of 9,261 wavevectors, each with its number of equivalent wavevectors, its frequency, speed and lifetime, and their joint share: branch 3 at q = (1/21, 1/21, 1/21), ×8, 13 cm⁻¹, 2.8 km/s, 38 ps, 2.7%; branch 1 at q = (4/21, 2/21, 0), ×24, 19 cm⁻¹, 1.5 km/s, 52 ps, 2.0%; branch 1 at q = (2/21, 2/21, 0), ×12, 12 cm⁻¹, 1.6 km/s, 79 ps, 2.0%; branch 2 at q = (2/21, 0, 0), ×6, 8 cm⁻¹, 1.5 km/s, 130 ps, 1.9%; branch 1 at q = (2/21, 0, 0), ×6, 8 cm⁻¹, 1.5 km/s, 130 ps, 1.9%; branch 3 at q = (5/21, 1/7, 1/21), ×48, 45 cm⁻¹, 2.6 km/s, 4.3 ps, 1.0%; branch 1 at q = (1/3, 5/21, 1/21), ×48, 36 cm⁻¹, 1.5 km/s, 12 ps, 0.9%; branch 2 at q = (1/7, 1/21, 1/21), ×24, 16 cm⁻¹, 1.9 km/s, 12 ps, 0.9%. The modes nearest Γ also stand for the longer waves that the mesh misses, so their shares, and those of the lowest frequencies, depend on the mesh. The four-phonon rates are sampled at random, so the lifetime and share of a mode that is scattered mostly that way can be far off.", "It would be 150% higher without four-phonon scattering, 1% higher with one isotope of each element, and 6% lower by relaxation times, which treat every collision as resisting the flow. The rise without four-phonon scattering is more than those collisions' share suggests, partly since it rests on modes with little other scattering, which are sampled coarsely. Tunnelling between modes gives 13% of it, or 0.21 W/(m K), which is left out of the shares of the heat above. Our own correction for the longest sound waves, which phono3py's mesh samples poorly, gives 4% of the conductivity. In grains of 100 nm, whose walls scatter every phonon, it is 1.40 W/(m K), or 87% as much. Of the heat in those grains, tunnelling aside, half is carried below 52 cm⁻¹ and nine tenths below 80, and the lowest three branches carry 94%. Tunnelling isn't calculated again for the mean values without four-phonon scattering, with one isotope of each element and in grains, but is held at 0.21 W/(m K).", "By the fitted force constants, the lowest optical mode at Γ is 469 cm⁻¹, with 99% of its kinetic energy on H; and the lowest mode of the waves that double the cell, at X, is 50 cm⁻¹, moving the atoms mostly across the wavevector, with 99% of its kinetic energy on Rb.", "At 600 K its phonons are strongly damped. Heat then also shifts their frequencies, which is left out, and can change the value by a third or more. Hydrogen's zero-point motion is large, and its effect on the force constants is left out. In our test, r²SCAN gave LiH 1.5 times its measured conductivity, and NaH 3 times a pressed pellet's.", "A separate calculation of its harmonic spectrum, by frozen waves, found no imaginary mode at its own wavevectors.", "The remaining notes are on the crystal's structure and ground state.", "Learned potentials relaxed some other structures of this formula and put them higher, and DFT didn't calculate them, so one may still be lower."]}, "run_times": {"this_property": ["Drawing of randomly displaced supercells: 1 s on 4 vCPUs (AMD EPYC).", "r²SCAN+rVV10 single point, 36 runs: from 5 s (28 atoms, 9 k-points) to 15 s (30 atoms, 3×3×3 k-mesh) on 16 vCPUs (AMD EPYC), summing to 4.7 min.", "r²SCAN+rVV10 single point, 40 runs: from 8 s (16 atoms, 12 k-points) to 15 s (24 atoms, 12 k-points) on 4 vCPUs (AMD EPYC), summing to 8.0 min.", "r²SCAN DFPT permittivity and Born charges with their ground state (2 atoms, 6×6×6 k-mesh, further k-points of its own for the field's response): 5 s on 4 vCPUs (AMD EPYC).", "phono3py and FourPhonon, phonon Boltzmann transport with three-phonon scattering and randomly sampled four-phonon processes, after a fit of force constants to given forces (2 atoms, 9,261 three-phonon q-points): 1.7 min on 16 vCPUs (AMD EPYC).", "Together these used 2.2 vCPU-hours."]}}